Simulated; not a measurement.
{"step": "C2H5* → C2H4* + H*", "face": "HfSi(210)", "about": "Part of a network of reactions for the thermal atomic layer deposition of HfSi on itself. The slab was cut from the crystal at rev-vdW-DF2's lattice (a = 6.878, b = 3.778, c = 5.234 Å), and is 6.0 Å thick, with its lowest 42% of atoms held and Si outermost. In rev-vdW-DF2 it had the lowest surface energy of 39 endings of 9 low-index faces that aren't polar, each in its smallest cell, at chemical potentials midway between those of the film's equilibria with its two neighbouring solids. In rev-vdW-DF2's tests of this slab with Cl, CO and an adatom, a finer k-mesh than the energies' moved an energy of adsorption by up to 0.004 eV (0.2%), a wider cell (where the site was the same) by 0.009 eV (0.5%), and more held layers by 0.07 eV (4.1%), where the percentages are of those energies' mean size.", "method": "Plane-wave PAW DFT in our DFT code. rev-vdW-DF2 made the structures and vibrations, from starts that learned potentials proposed, and r²SCAN+rVV10, optB88-vdW and RPBE are single points on those structures. optB88-vdW is close kin to rev-vdW-DF2, so their agreement shows little, and RPBE has no dispersion, so it binds large fragments too weakly. A star marks what is adsorbed. Each fragment is alone in its cell on a clean face, where a film that grows is crowded and rough. Energies are electronic, with no zero-point energy unless they say so. The slab is Hf24Si24, with its lowest 20 atoms held, in a cell of 1.07 nm² by 22.5 Å, with a dipole correction. Its k-mesh is 2×2 shifted for structures and 3×3 for energies, which are extrapolated from a Gaussian smearing of 0.2 eV. Each energy had a search for lower electronic states. rev-vdW-DF2's also tested for a magnet, and the other methods have spin only where it found one. Wavenumbers are with the slab held still, so by the reduced mass the stretch of a bond to one of its atoms is too low, by up to about half where that atom is much the lighter. Reactants and products are each at their lowest found, and apart, from runs that aren't among those timed here. Atoms count as bonded within 1.22 times the sum of their covalent radii plus 0.1 Å, and hollows of different stacking aren't told apart.", "search": "The learned potential PET-MAD began 18 scans and 40 guesses with the bonds half made, and refined the lowest, which it also tried at 24 other places. Another learned potential climbed from 32 copies of the lowest tops. DFT tried 4 of the lowest paths, and a lower one may exist. Moves between sites and conformers are taken to be faster than the step. One calculator jumped between all these structures, which is the likely cause of any warning on its trajectory's energy.", "known_errors": ["Against 15 barriers of small molecules on Ru, Rh, Ir and NiAl, derived from measurements (three are those of functionals that match molecular beams, one of them RPBE), the mean absolute error was 0.41 eV (46% of the mean size) in rev-vdW-DF2, 0.50 (55%) in r²SCAN+rVV10, 0.35 (39%) in optB88-vdW and 0.16 (18%) in RPBE. On average rev-vdW-DF2 put the 7 from the gas 0.56 eV (77%) too low, the 5 splittings on the surface 0.29 eV (31%) too low and the 3 recombinations 0.28 eV (22%) too high. In rev-vdW-DF2, 29 differences between them of over 0.2 eV (0.87 on average) were 58% off, and 86% had the right sign. So rev-vdW-DF2 missed our pass mark (0.2 eV and 25%, with differences under 50% off and 85% right in sign). RPBE met it. Trends between faces are barely tested. No measured case had a halogen, a precursor or a large ligand, or was on Mo or a silicide.", "A random 162 steps were searched again on PET-MAD alone, about three times as hard and from another seed. In rev-vdW-DF2 its top was over 0.1 eV lower (about 14% of a typical barrier) in 24, and that much higher in 11. Only 10 of the lower ones were converged saddles that lead to the products, and those were at most 0.5 eV lower.", "As a test of the program alone, VASP made r²SCAN+rVV10 single points on the same structures for 1099 steps of smaller fragments without spin. Its barriers differed from our DFT code's by a mean 0.004 eV (0.6% of their mean size), and by at most 0.03."], "outcome": "The top is a saddle that was converged on DFT's forces, with a negative curvature along its mode. DFT relaxations from its two sides gave the structures before and after it. Those could stop at 0.05 eV/Å, so either may be a shelf and no true minimum.", "top_above_the_reactants_eV": {"rev-vdW-DF2": 0.43, "r²SCAN+rVV10": 0.48, "optB88-vdW": 0.44, "RPBE": 0.54, "range": "0.11 eV, 23% of their mean size (0.05 eV without RPBE)"}, "reaction_energy_eV": {"rev-vdW-DF2": 0.16, "r²SCAN+rVV10": 0.21, "optB88-vdW": 0.14, "RPBE": 0.25, "range": "0.11 eV, 58% of their mean size (0.07 eV without RPBE)", "signs": "agree"}, "rates": {"about": "By transition-state theory, at kT/h over the highest in free energy of the top and the two sides, with no tunnelling, diffusion or count of equivalent paths. Where two fragments meet, a constant is per site, and is to be multiplied by both coverages. The adsorbate's atoms vibrate harmonically on a rigid slab, with imaginary modes and those under 50 cm⁻¹ raised to that, which understates the entropy of what is loosely bound.", "°C": [200, 300, 400], "forward": {"rev-vdW-DF2_zero_point_change_to_the_top_eV": -0.15, "rev-vdW-DF2_prefactor_over_the_top_at_300_°C_per_s": "7.2e+12", "log10_rate_constant_per_s": {"rev-vdW-DF2": [9.8, 10.4, 10.9], "r²SCAN+rVV10": [9.3, 10.0, 10.5], "optB88-vdW": [9.7, 10.3, 10.8], "RPBE": [8.6, 9.4, 10.0], "range": [1.2, 1.0, 0.9], "range_without_RPBE": [0.5, 0.4, 0.4]}}, "backward": {"rev-vdW-DF2_zero_point_change_to_the_top_eV": -0.01, "rev-vdW-DF2_prefactor_over_the_top_at_300_°C_per_s": "1.6e+12", "log10_rate_constant_per_s": {"rev-vdW-DF2": [9.5, 10.0, 10.3], "r²SCAN+rVV10": [9.5, 10.0, 10.3], "optB88-vdW": [9.1, 9.7, 10.1], "RPBE": [9.2, 9.8, 10.1], "range": [0.4, 0.3, 0.2], "range_without_RPBE": [0.4, 0.3, 0.2]}}}, "in_rev-vdW-DF2": {"apart": {"C2H5*": "C to 1 Hf and 1 Si; H to 1 Hf", "C2H4*": "C to 1 Hf (×2)", "H*": "H to 2 Hf"}, "along_the_path": {"before": {"eV_against_the_top_on_the_structures_mesh": -0.34, "parting_C4–H7_Å": 1.16, "bonded": "C to 1 Hf (×2); H to 1 Hf"}, "top": {"eV_against_the_top_on_the_structures_mesh": 0.0, "parting_C4–H7_Å": 1.6, "bonded": "C to 1 Hf (×2); H to 2 Hf"}, "after": {"eV_against_the_top_on_the_structures_mesh": -0.2, "parting_C4–H7_Å": 2.61, "bonded": "C to 1 Hf (×2); H to 2 Hf"}}, "at_the_top": {"bonds_to_the_slab_Å": {"C1–Hf(s)": [2.46], "C4–Hf(s)": [2.67], "H7–Hf(s)": [1.98, 2.19]}, "own_bonds_Å": {"C1–H2": 1.09, "C1–H3": 1.09, "C1–C4": 1.4, "C4–H5": 1.09, "C4–H6": 1.09}, "bader_charge_e": -0.51, "bader_charges_e": {"C1": -0.25, "H2": 0.04, "H3": 0.04, "C4": -0.09, "H5": 0.05, "H6": 0.05, "H7": -0.34}, "work_function_eV": {"clean": 4.4, "with_it": 4.13}, "d_band_centre_of_the_bonded_atoms_when_clean_eV": 1.42, "largest_move_of_a_slab_atom_Å": 0.23, "wavenumbers_cm-1": "681i 85 113 119 300 398 426 655 788 801 982 1105 1206 1232 1396 1409 1474 3014 3051 3098 3142", "structure_Å": "C1 0.00 0.00 2.21; H2 -1.02 -0.35 2.38; H3 0.20 1.04 2.45; C4 1.05 -0.93 2.19; H5 0.83 -1.99 2.34; H6 2.05 -0.62 2.48; H7 1.61 -1.21 0.71; Hf(s) 0.22 -0.15 -0.23; Hf(s) 3.13 -1.45 -0.85"}}, "run_times": ["a search for a fragment's poses with the learned potential PET-MAD (55 atoms): 167 s on 16 vCPUs (Intel Xeon).", "a search for a step's saddles with the learned potential PET-MAD (55 atoms): 747 s on 16 vCPUs (Intel Xeon).", "rev-vdW-DF2 search for a saddle and its ends in our DFT code, with the learned potential PET-MAD choosing the steps, 2 runs (55 atoms): 400 to 499 s each on 16 vCPUs (AMD EPYC).", "rev-vdW-DF2 relaxation of a slab in our DFT code (48 atoms): 69 s on 16 vCPUs (Intel Xeon).", "rev-vdW-DF2 single point on a slab in our DFT code, with a search for lower electronic states, 3 runs (48 to 55 atoms): 25 to 477 s each on 16 vCPUs (Intel Xeon).", "r²SCAN+rVV10 single point on a slab in our DFT code, with a search for lower electronic states, 2 runs (48 to 55 atoms): 90 to 135 s each on 16 vCPUs (AMD EPYC).", "optB88-vdW single point on a slab in our DFT code, with a search for lower electronic states, 2 runs (48 to 55 atoms): 50 to 71 s each on 16 vCPUs (AMD EPYC, Intel Xeon).", "RPBE single point on a slab in our DFT code, with a search for lower electronic states, 2 runs (48 to 55 atoms): 24 to 67 s each on 16 vCPUs (AMD EPYC, Intel Xeon).", "searches for saddles and their ends with a learned potential, and not DFT (55 atoms): 22 s on one shared H100.", "rev-vdW-DF2 force constants of an adsorbate by finite differences in our DFT code, 2 runs (55 atoms): 439 to 484 s each on 16 vCPUs (Intel Xeon)."]}